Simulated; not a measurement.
{"formula": "K3Ce2AcSe6", "space_group": "C2/m", "property": "effective masses", "method": {"name": "r²SCAN+rVV10 without spin–orbit coupling or phonons, as the bare bands' conductivity masses, averaged over each edge's carriers at 300 K", "program": "The DFT code and BoltzTraP2 26.3.1"}, "notes": ["A carrier's mass is the harmonic mean over directions.", "The distance to the next band is the least at one k-point, among the states within 0.1 eV of the edge.", "Spin–orbit coupling on its heavy atoms can change the masses markedly.", "The moments are held in their order, which a real crystal may have lost at 300 K. Another order, even of nearly the same energy, can halve or double a heavy mass.", "Values are capped at 50 mₑ. A heavier mass is only rough, and the interpolation's noise can make it far too light.", "Coordinates of k are in the reciprocal axes of the conventional cell.", "The remaining notes are on the crystal's structure and ground state.", "r²SCAN leaves the 4f electron of trivalent Ce at the Fermi level, which can make an insulator a metal. A partly filled 4f shell has several states in r²SCAN, and a calculation can end in one that is up to 0.1 eV per atom above the lowest.", "r²SCAN+rVV10 can choose the wrong magnetic order, or give one to a crystal that really has none."], "caution": "Some of these results are doubtful; see the notes after them.", "values": {"electron_mass_mₑ": 25, "electron_masses_by_direction_mₑ": {"along a": 18, "along b": 18, "normal to the ab plane": "over 50"}, "electron_density_of_states_mass_mₑ": 23, "effective_density_of_conduction_states_at_300_K_per_cm3": 2.8e+21, "conduction_bottom_at": "zone-boundary point k = (0, 1, 0.5)", "distance_to_the_next_conduction_band_of_its_spin_eV": 0.0, "hole_mass_mₑ": "over 50", "hole_masses_by_direction_mₑ": {"at 19° from c": "over 50", "along b": "over 50", "at 19° from the normal to the bc plane": "over 50"}, "hole_density_of_states_mass_mₑ": 31, "effective_density_of_valence_states_at_300_K_per_cm3": 4.4e+21, "valence_top_at": "Γ", "distance_to_the_next_valence_band_of_its_spin_eV": 1.55}, "structure": {"cell": {"a": 7.673, "b": 13.293, "c": 7.97, "beta": 108.78}, "sites": [["K", "2a", 0, 0, 0], ["K", "4g", 0, 0.3344, 0], ["Ce", "4h", 0, 0.1668, 0.5], ["Ac", "2d", 0, 0.5, 0.5], ["Se", "4i", 0.2294, 0, 0.7168], ["Se", "8j", 0.244, 0.3284, 0.7164]], "relaxed_in": "r²SCAN+rVV10", "starting_structure": "a calculated one from the Alexandria database"}, "ground_state": {"method": "r²SCAN+rVV10", "program": "dft", "energy_above_hull_meV_per_atom": 4, "magnetic_order": "antiferromagnetic", "kind_of_order_is_decided_in_this_method": false}, "notes_on_the_results": {"notes": ["Electrons, whose edge lies at the zone-boundary point k = (0, 1, 0.5): 17.6 mₑ along a, 17.7 along b and 120 normal to the ab plane, with a harmonic mean of 24.6. Their density-of-states mass, with all bands and valleys, is 23.2 mₑ. At the edge's own wavevector, the next band of its spin lies 0.06 eV higher. Among the states within 0.1 eV of the edge, that vertical distance falls to zero.", "The valence band comes within 0.02 eV of its top at the zone-boundary point k = (0, 1, 0.5) too.", "Holes, whose edge lies at Γ: 1700 mₑ at 19° from c, 3100 along b and 3600 at 19° from the normal to the bc plane, with a harmonic mean of 2500. Their band comes within 0.02 eV of that edge at the zone-boundary point k = (0, 1, 0.5), where the gap counts as direct. Their density-of-states mass, with all bands and valleys, is 31.2 mₑ. At the edge's own wavevector, the next band of its spin lies 1.55 eV lower. Among the states within 0.1 eV of the edge, that vertical distance is no smaller.", "HSE06 puts the conduction bottom at zone-boundary point k = (0, 1, 0), so the electrons' masses may differ from these.", "The gap of these bands, 1.08 eV, is well under HSE06's, 3.11, so their edges may be other states than the real ones, or have other shapes.", "The conduction band may be cerium's 4f, which r²SCAN misplaces.", "The remaining notes are on the crystal's structure and ground state.", "The magnetic order is undecided, since the lowest states are too close to rank with confidence.", "The gap depends on the order: in r²SCAN+rVV10 and on the same k-points, another state, with a net moment of 2.0 μB per formula unit, has a gap that is 0.12 eV narrower.", "Beside the open 4f shell of trivalent Ce, the gap in r²SCAN+rVV10 usually opens at the 4f levels, and one of this size was typically a third of HSE06's in our tests."], "on_the_method": {"known_error": "We have no test on magnets or on bands as narrow as its electrons' and holes', whose masses depend strongly on the functional, and whose real carriers often hop as small polarons."}}, "run_times": {"this_property": ["r²SCAN+rVV10 single point with band energies, 5 runs (12 atoms, 108 k-points, spin-polarised): from 1.9 min (bands at 53 k-points) to 7.2 min (bands at 268 k-points) on 16 vCPUs, summing to 19 min.", "BoltzTraP2, band interpolation and Boltzmann transport (12 atoms, 12 bands, 496 irreducible k-points): 7 s on 4 vCPUs (AMD EPYC).", "Together these used 5.1 vCPU-hours."]}}